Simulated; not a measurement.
{"formula": "C7H3N3O4", "space_group": "Pbcn", "property": "refractive index and optical absorption", "method": {"name": "r²SCAN+rVV10 by independent particles, moved to HSE06's gap, without excitons, local fields, phonons or spin–orbit coupling", "program": "dft", "known_error": "In our tests on three crystals of molecules or rare-gas atoms the refractive index was 6 to 9% too high, partly because their relaxed cells are denser than the measured ones."}, "notes": ["Local fields, which are strong in a molecule or a molecular ion, would lower the index most along its bonds, and can halve the birefringence, though they hardly changed a carbonate's.", "The onsets rest on HSE06's gap, which is too narrow in such crystals, and leave out excitons, which lower a real edge and so take back much of that error, or reverse it. In our two tests, that gap lay 0.3 and 0.4 eV above the measured edge of absorption.", "Coordinates of k are in the reciprocal axes of the conventional cell.", "The remaining notes are on the crystal's structure and ground state.", "In a crystal of molecules, the gap in r²SCAN+rVV10 was typically 35 to 45% narrower than by G₀W₀ in our tests."], "structure": {"cell": {"a": 12.772, "b": 8.985, "c": 6.173}, "sites": [["C", "4c", 0, 0.0244, 0.25], ["C", "4c", 0, 0.5518, 0.25], ["C", "4c", 0, 0.8663, 0.25], ["C", "8d", 0.0916, 0.2168, 0.7191], ["C", "8d", 0.0931, 0.3707, 0.7237], ["H", "4c", 0, 0.4312, 0.25], ["H", "8d", 0.1668, 0.4277, 0.6991], ["O", "8d", 0.1864, 0.025, 0.5693], ["O", "8d", 0.2288, 0.2999, 0.2352], ["N", "4c", 0, 0.153, 0.25], ["N", "8d", 0.1905, 0.1415, 0.6721]], "relaxed_in": "r²SCAN+rVV10", "starting_structure": "a measured one from the Crystallography Open Database"}, "values": {"refractive_index_at_long_wavelengths": 1.9, "electronic_permittivity": 3.61, "refractive_index_at_589_nm": 1.99, "refractive_index_at_589_nm_by_polarisation": {"along a": 2.08, "along b": 2.23, "along c": 1.6}, "birefringence_at_long_wavelengths": 0.549, "birefringence_at_589_nm": 0.632, "abbe_number": 13, "onset_of_direct_absorption_at_1_per_μm_eV": 3.45, "onset_above_band_gap_eV": 0.09, "onset_of_direct_absorption_at_10_per_μm_eV": 3.91, "direct_absorption_at_589_nm_per_μm": 0, "efficiency_of_an_ideal_solar_cell_0.5_μm_thick_by_direct_absorption_percent": 1.4}, "ground_state": {"method": "r²SCAN+rVV10", "program": "dft", "energy_above_hull_meV_per_atom": 638, "magnetic_order": "none"}, "notes_on_the_results": {"notes": ["Every transition is moved up by 0.80 eV, which makes the least direct gap 3.44 eV, as in HSE06. The band gap in HSE06 is 3.36 eV, and without phonons nothing is absorbed between the two.", "The transition across r²SCAN+rVV10's least direct gap, at a point near k = (0, 0.47, 0), is weak: its Kane energy 2|p|²/m is 0.38 eV, as a mean over polarisations (0.00 along a, 1.1 along b and 0.00 along c). Several states lie at each end, and the Kane energy is summed over those at one end. The first transition at that point whose mean Kane energy is 1 eV or more lies 0.63 eV higher.", "Some polarisation reaches 1 per μm at 3.44 eV, and at 3.78 eV all of them do, a spread of 0.34 eV. By axis, it is first reached at 3.61 eV along a, 3.44 eV along b and 3.78 eV along c.", "Up to 10 eV, the mean ε₂, smoothed by 0.1 eV, has peaks of 5.6 at 4.3 eV, 5.8 at 5.3 eV, 1.7 at 7.8 eV and 2.8 at 9.6 eV.", "The remaining notes are on the crystal's structure and ground state.", "Its volume ends 8% smaller than in the measured structure from which it began. The calculation leaves out thermal and zero-point expansion."]}, "run_times": {"this_property": ["HSE06 single point with band energies (68 atoms, 18 k-points, bands at 8 k-points): 49 s on 32 vCPUs (Intel Xeon).", "r²SCAN+rVV10 single point with independent-particle optics (68 atoms, 36 k-points, 18-point k-mesh for the optics, 308 bands, k·p interpolation between the k-points): 70 s on 16 vCPUs (Intel Xeon).", "r²SCAN+rVV10 single point with independent-particle optics (68 atoms, 36 k-points, 1 k-point for the optics, 96 empty bands): 48 s on 16 vCPUs (Intel Xeon).", "Together these used 58 vCPU-minutes."]}}